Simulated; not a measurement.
{"formula": "MnRuSb6", "space_group": "C2/m", "property": "Bader charges", "method": {"name": "r²SCAN+rVV10, with Bader's analysis of the density", "program": "our DFT code", "known_error": "In our tests on over 100 crystals, our DFT code's and VASP's mean charges of an element differed by 0.01 e in the median, and by about 0.3 e at most, in perchlorates, where our DFT code's match a calculation with all the electrons."}, "notes": ["Sites are numbered by element in the order of the structure's list, and are given only where an element's atoms differ by 0.05 e or more.", "A Bader charge is not an oxidation state: in a salt it's usually smaller, and in an alloy it also counts how the atoms share the space.", "Our own script averages the atoms' charges, and gives any maximum of the density on a bond between two like atoms of a non-metal or metalloid to those atoms.", "Electrons between the atoms, as in an electride, count as an atom's unless the density has a maximum there.", "The values leave out spin–orbit coupling.", "The remaining notes are on the crystal's structure and ground state.", "r²SCAN+rVV10 can give a metal moments that are too large, or that the real one lacks, and can choose the wrong order."], "caution": "The crystal's structure or ground state is in some doubt; see the notes after the results.", "values": {"mean_charges_e": {"Mn": 0.55, "Ru": -0.48, "Sb": -0.01}, "charges_of_unlike_sites_e": {"Sb1": -0.26, "Sb2": 0.23, "Sb3": -0.01, "Sb4": -0.01}, "mean_basin_volumes_Å3": {"Mn": 14.0, "Ru": 19.5, "Sb": 28.4}}, "structure": {"cell": {"a": 13.234, "b": 9.343, "c": 9.386, "beta": 134.84}, "sites": [["Mn", "4e", 0.25, 0.25, 0], ["Ru", "4f", 0.25, 0.25, 0.5], ["Sb", "4i", 0.1518, 0, 0.8012], ["Sb", "4i", 0.1539, 0, 0.484], ["Sb", "8j", 0.0063, 0.3408, 0.1591], ["Sb", "8j", 0.1585, 0.3464, 0.6531]], "relaxed_in": "r²SCAN+rVV10", "starting_structure": "a calculated one from the Alexandria database"}, "ground_state": {"method": "r²SCAN+rVV10", "program": "our DFT code", "energy_above_hull_meV_per_atom": 15, "magnetic_order": "ferromagnetic", "kind_of_order_is_decided_in_this_method": false}, "notes_on_the_results": {"notes": ["The remaining notes are on the crystal's structure and ground state.", "The magnetic order is undecided, since the lowest states are too close to rank with confidence."]}, "run_times": {"this_property": ["Our DFT code, r²SCAN+rVV10 single point with Bader charges (16 atoms, 256 k-points, spin-polarised): 2.0 min on 16 vCPUs (AMD EPYC)."]}}